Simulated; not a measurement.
{"formula": "Ba4BiS2", "space_group": "Cmcm", "property": "magnetic ground state among collinear orders", "method": {"name": "r²SCAN+rVV10", "program": "dft", "known_error": "On metals with no moment on V to Ni or in an f shell in our tests, it told rightly whether a magnet has a net moment or is an antiferromagnet in 4 of 7, gave moments to 7 of 18 that have no magnetic order, and made weak magnets' moments several times too large. Its competing phases and elements may have used any of our builds. Put on one zero, their energies agreed within 0.13 meV per atom in nine of ten, but about one magnetic run in fifty ended in another state."}, "notes": ["The moments are spins alone, and a site's is that within a sphere whose radius is about 0.4 of its atom's shortest bond.", "A label such as Ba2 counts that element's sites, in the structure's order.", "The values with spin–orbit coupling rest on a further run, with no atom moved and the spins started along c. All the others leave it out.", "The polarisation is averaged over about 0.1 eV.", "r²SCAN+rVV10 can give a metal moments that are too large, or that the real one lacks, and can choose the wrong order."], "caution": "Some of these results are doubtful; see the notes after them.", "structure": {"cell": {"a": 4.741, "b": 14.951, "c": 15.361}, "sites": [["Ba", "4a", 0, 0, 0], ["Ba", "4c", 0, 0.4409, 0.25], ["Ba", "8f", 0, 0.2672, 0.6195], ["Bi", "4c", 0, 0.1144, 0.25], ["S", "8f", 0, 0.3673, 0.056]], "relaxed_in": "r²SCAN+rVV10", "starting_structure": "a calculated one from the Alexandria database"}, "values": {"magnetic_order": "ferromagnetic", "kind_of_order_is_decided_in_this_method": false, "net_moment_μB_per_formula_unit": 0.99, "magnetisation_T": 0.042, "site_moments_μB": {"Ba2": 0.09, "Ba3": 0.05}, "spin_polarisation_at_fermi_level_percent": 57, "with_spin_orbit": {"net_spin_moment_μB_per_formula_unit": 0.98}, "without_it_on_the_same_k_points": {"net_spin_moment_μB_per_formula_unit": 0.98}, "list_of_orders": [{"order": "parallel spins", "energy_meV_per_magnetic_atom": 0}, {"order": "no moments", "energy_meV_per_magnetic_atom": 67}]}, "ground_state": {"method": "r²SCAN+rVV10", "program": "dft", "energy_above_hull_meV_per_atom": 53}, "notes_on_the_results": {"notes": ["By their coarse meshes of k-points, the list's energies can be several meV off.", "The magnetic order is undecided, since a rougher run with opposed spins, which are slight within the atomic spheres, ended near or below parallel spins and wasn't followed up. The values are for the lowest of the other states.", "No state is clearly lower than this one, of those found from seven collinear starts. The list's distances and energies, per magnetic atom, are from rougher runs with fewer k-points, on the structure relaxed from parallel spins. With the two compared states relaxed and with the full k-points, the best other state lies 63 meV per magnetic atom higher. Most of the moment lies outside the spheres of the atoms that count as magnetic, so these energies aren't couplings between those atoms' spins. One rougher run, whose opposed spins are slight within the atomic spheres, ended 1.7 meV per magnetic atom below parallel spins, and isn't counted among the other states. So parallel spins may lead by less or not at all. The atoms that count as magnetic here are 3/4 of the Ba.", "It isn't a half-metal: the minority spin has a gap of 0.72 eV, but the Fermi level lies 0.11 eV above it.", "The ground state's bands, in r²SCAN+rVV10, touch or overlap only slightly, and that functional can close a real gap.", "Spin–orbit coupling takes the ground state's density of states at the Fermi level from 0.09 to 0.06 per eV per atom."]}}